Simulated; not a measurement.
{"material": "amorphous SiO₂/largely crystalline HfO₂ with an oxide layer of 50% In and 50% Th", "family": "dipole layers between amorphous silica and largely crystalline hafnia", "design": {"dopant": "Th", "codopant": "In", "share": 50}, "added_cations_1e14_per_cm2": {"In": 3.63, "Th": 3.63}, "method": "Learned potentials made this structure. NEP89 quenched the two films, and PET-MAD relaxed them, and then, with every mass set to 25 u, melted the middle of the stack at 5000 K, held it at 3200 K for 4.5 ps, cooled it to 1400 K in 9 ps and then to 100 K, and relaxed it. r²SCAN at 500 eV (PAW, Γ point, dipole correction) then relaxed it for up to 12 steps, towards 0.12 eV/Å. Atoms tagged 0 stayed where the potentials put them, and those tagged 2 moved as one body. The undoped stacks' and crystalline oxides' values were calculated beforehand in the DFT code, with the same PAW files. A threshold shift is the vacuum step of a blank, which is the same stack with a layer of HfO₂, less this stack's.", "check_against_measurements": "This method missed its check: for six elements, differences between mean shifts were 0.32 V off, where 0.25 was allowed and predicting no change gives 0.44. That supports a large change's direction, and not its size. The other quantities are unchecked. No measured shift was compared for In. No measured shift was compared for Th.", "limits": "There is no silicon channel, gate metal or fixed charge, and the layer was put at the interface by hand. The potentials have no explicit long-range electrostatics. PET-MAD's energies favour large dipoles more than r²SCAN's do, so it probably exaggerates differences between layers. The slab's free faces can set its gap. The melt's height is fixed by an assumed volume for each oxide, which the added thickness mostly repeats.", "note": "This is one small glass. Its step scatters from glass to glass by 0.6 to 1.2 V, depending on the layer, so only the mean of many is a prediction. A state's shares are as the DFT code divides it among the atoms, and another division would give other shares.", "zero_of_the_shifts": "The blank only adds HfO₂ to HfO₂, which should shift nothing, yet its vacuum step lies 0.26 ± 0.05 V from that of the stack with no layer, for an unknown cause. So the zero of these shifts is unsure by about that much, and those from the blank were mostly more negative than the measured ones. This layer's mean shift is negative from the blank and positive from the stack with no layer, so the calculation doesn't show which way it moves a threshold.", "threshold_shift_of_all_cells_V": {"mean": -0.2, "standard_error": 0.065, "cells": 126, "mean_from_the_stack_with_no_layer": 0.063}, "r2SCAN": {"vacuum_step_hafnia_less_silica_eV": 0.165, "slab_gap_eV": 3.213, "highest_filled_state_shares": {"O": 0.95, "Si": 0.0, "Hf": 0.04, "Th": 0.0, "In": 0.0}, "lowest_empty_state_shares": {"O": 0.6, "Si": 0.08, "Hf": 0.04, "Th": 0.03, "In": 0.24}, "threshold_shift_V": -2.019, "largest_force_left_eV_per_angstrom": 0.087, "dopants": {"In": {"effective_coordination_number": 4.71, "oxygen_bond_angstrom": 2.119, "share_of_its_oxygens_on_Si": 0.53, "share_of_its_oxygens_on_Hf": 0.53}, "Th": {"effective_coordination_number": 5.29, "oxygen_bond_angstrom": 2.322, "share_of_its_oxygens_on_Si": 0.23, "share_of_its_oxygens_on_Hf": 0.77}}, "Si_O_Si_bridges": 42, "oxygens_on_one_Si": 12, "O_O_bonds": 0}, "structure_from_the_learned_potentials": {"cell_angstrom": [10.5, 10.5, 29.0], "elements": "O O O O O O O O O O Si O O Si O Si O Si Si Si O O Si O Si Si O O O O O O O O O Si Si Si Si O O O O Si Si Si Si O O O O O O Si O Si Si Si O Si Si O O O Si O O O O O O O Hf O O Hf O O O Hf Hf O Hf O Hf Hf Hf Hf O Hf O O Hf O O O Hf Hf Hf O O O O O O O O O O O O Hf Hf O Hf Hf O O O Hf O O Hf O O O O O Hf O O O O O O Hf O O Hf O O O O Hf O O O Th O In O O In O In Th O O In Th O O O O Th O", "tags": "0000001010011001100101110011100000010111111100110101001010111010101111111112112222111122112121221122222111122212112212111111212121221221221122221111111111111111111111", "positions_angstrom": [[5.554, 1.892, 6.019], [6.562, 4.452, 5.511], [10.26, 9.547, 7.456], [0.335, 1.472, 8.575], [4.855, 10.169, 7.383], [3.696, 0.195, 5.043], [8.555, 3.746, 12.504], [0.95, 10.071, 5.129], [1.031, 7.275, 9.427], [6.982, 8.707, 7.484], [5.445, 3.518, 6.313], [4.384, 9.431, 13.053], [4.621, 1.42, 11.106], [2.313, 3.588, 5.947], [0.058, 5.784, 7.722], [4.266, 6.277, 9.096], [1.592, 5.567, 12.302], [0.138, 5.9, 6.107], [1.889, 1.726, 8.179], [4.997, 8.023, 13.709], [4.656, 7.613, 8.288], [3.726, 5.658, 10.687], [0.275, 6.64, 12.487], [5.761, 5.713, 9.428], [2.177, 0.62, 5.503], [10.296, 10.442, 8.785], [10.179, 1.588, 17.176], [3.04, 8.473, 10.457], [9.545, 1.458, 11.79], [8.821, 9.131, 5.426], [3.919, 3.954, 5.855], [5.776, 3.847, 7.903], [0.394, 7.495, 5.758], [2.238, 0.575, 7.111], [6.264, 9.827, 5.243], [5.929, 2.341, 11.587], [7.304, 8.705, 5.871], [2.998, 1.788, 11.128], [1.323, 5.88, 8.729], [9.51, 6.021, 11.654], [8.873, 0.101, 9.564], [5.01, 7.061, 12.382], [2.917, 5.827, 8.263], [2.326, 4.812, 11.068], [7.601, 5.665, 5.953], [6.919, 4.729, 8.707], [8.325, 0.697, 10.979], [7.166, 1.837, 10.676], [7.612, 5.646, 7.575], [5.913, 9.484, 9.716], [9.173, 5.46, 5.506], [7.65, 10.106, 11.955], [2.057, 3.175, 7.494], [10.387, 9.056, 5.914], [0.835, 9.813, 9.85], [5.102, 0.3, 5.899], [5.249, 5.414, 11.986], [5.566, 8.991, 8.249], [1.303, 4.686, 9.844], [1.452, 8.461, 10.434], [9.512, 2.511, 13.044], [7.103, 7.134, 5.416], [4.491, 4.776, 13.315], [1.957, 2.213, 5.08], [8.255, 4.986, 11.511], [1.336, 4.87, 5.597], [5.495, 3.853, 11.239], [6.913, 5.604, 12.203], [2.716, 3.335, 11.636], [7.984, 4.531, 9.932], [2.714, 1.686, 9.553], [6.083, 2.013, 13.172], [4.214, 1.875, 16.655], [10.117, 9.968, 18.9], [10.383, 8.402, 16.78], [1.356, 7.135, 22.425], [6.208, 2.28, 16.084], [8.27, 1.636, 20.42], [8.356, 5.77, 23.901], [10.106, 4.47, 23.53], [4.858, 1.886, 22.428], [4.858, 5.767, 23.897], [9.886, 1.453, 19.28], [4.618, 0.077, 15.557], [9.511, 8.025, 18.643], [6.505, 7.177, 19.457], [6.604, 9.719, 23.527], [6.609, 4.474, 23.528], [7.81, 1.195, 18.173], [6.561, 0.68, 19.691], [6.605, 8.247, 22.135], [8.65, 1.86, 14.269], [1.355, 1.885, 22.429], [1.257, 7.074, 20.114], [1.355, 8.575, 23.95], [8.354, 0.517, 23.904], [4.098, 6.125, 16.483], [3.034, 7.607, 19.143], [10.104, 9.721, 23.528], [3.107, 2.996, 22.143], [10.106, 2.997, 22.142], [8.353, 8.576, 23.947], [4.86, 3.327, 23.954], [2.178, 5.717, 15.584], [10.112, 6.108, 18.228], [6.801, 9.248, 19.259], [4.87, 1.802, 20.36], [4.853, 0.517, 23.9], [10.106, 8.246, 22.138], [3.106, 8.248, 22.138], [4.19, 4.004, 15.892], [8.356, 7.135, 22.423], [3.112, 0.912, 19.465], [5.174, 0.579, 18.112], [4.855, 7.135, 22.423], [3.107, 4.47, 23.53], [0.153, 6.81, 14.06], [1.357, 5.766, 23.898], [2.512, 7.75, 17.212], [8.289, 5.089, 17.906], [8.467, 7.141, 20.241], [2.847, 1.97, 15.024], [0.187, 5.187, 19.977], [1.276, 1.574, 20.113], [8.357, 3.328, 23.954], [1.528, 9.533, 15.016], [10.103, 5.718, 21.942], [2.538, 0.716, 17.517], [8.356, 1.884, 22.43], [5.07, 7.575, 17.856], [1.356, 3.324, 23.957], [3.099, 0.469, 21.943], [7.85, 7.305, 17.732], [3.106, 5.72, 21.944], [10.102, 0.468, 21.944], [1.288, 7.606, 15.593], [4.856, 8.575, 23.951], [6.603, 0.469, 21.944], [8.297, 1.806, 16.369], [6.026, 5.854, 15.891], [1.353, 0.516, 23.902], [6.608, 5.719, 21.94], [6.609, 2.997, 22.14], [3.105, 9.722, 23.528], [4.682, 6.912, 20.319], [0.417, 3.084, 13.548], [3.263, 9.471, 19.552], [2.382, 3.968, 14.268], [6.38, 8.578, 14.362], [0.813, 10.342, 16.907], [4.007, 7.569, 14.916], [8.25, 3.94, 16.311], [7.076, 0.122, 13.823], [1.806, 4.246, 20.041], [3.012, 0.112, 14.115], [4.024, 4.312, 19.932], [3.453, 5.606, 18.329], [7.765, 10.42, 15.767], [4.509, 9.69, 11.068], [6.327, 4.081, 14.771], [3.668, 2.793, 18.398], [9.396, 3.821, 19.112], [6.575, 5.188, 18.916], [2.421, 0.718, 12.139], [6.016, 9.298, 16.754], [0.754, 8.05, 11.848]]}, "structure_after_r2SCAN": {"cell_angstrom": [10.5, 10.5, 29.0], "elements": "O O O O O O O O O O Si O O Si O Si O Si Si Si O O Si O Si Si O O O O O O O O O Si Si Si Si O O O O Si Si Si Si O O O O O O Si O Si Si Si O Si Si O O O Si O O O O O O O Hf O O Hf O O O Hf Hf O Hf O Hf Hf Hf Hf O Hf O O Hf O O O Hf Hf Hf O O O O O O O O O O O O Hf Hf O Hf Hf O O O Hf O O Hf O O O O O Hf O O O O O O Hf O O Hf O O O O Hf O O O Th O In O O In O In Th O O In Th O O O O Th O", "tags": "0000001010011001100101110011100000010111111100110101001010111010101111111112112222111122112121221122222111122212112212111111212121221221221122221111111111111111111111", "positions_angstrom": [[5.554, 1.892, 6.019], [6.562, 4.452, 5.511], [10.26, 9.547, 7.456], [0.335, 1.472, 8.575], [4.855, 10.169, 7.383], [3.696, 0.195, 5.043], [8.846, 3.658, 12.382], [0.95, 10.071, 5.129], [0.928, 7.211, 9.489], [6.982, 8.707, 7.484], [5.445, 3.518, 6.313], [4.519, 9.218, 12.95], [4.724, 1.405, 10.965], [2.313, 3.588, 5.947], [0.058, 5.784, 7.722], [4.242, 6.29, 9.124], [1.615, 5.46, 12.295], [0.138, 5.9, 6.107], [1.889, 1.726, 8.179], [5.152, 7.824, 13.596], [4.656, 7.613, 8.288], [3.702, 5.57, 10.634], [0.346, 6.575, 12.513], [5.763, 5.729, 9.42], [2.177, 0.62, 5.503], [10.296, 10.442, 8.785], [10.524, 1.398, 17.015], [3.023, 8.36, 10.385], [9.671, 1.307, 11.708], [8.821, 9.131, 5.426], [3.919, 3.954, 5.855], [5.776, 3.847, 7.903], [0.394, 7.495, 5.758], [2.238, 0.575, 7.111], [6.264, 9.827, 5.243], [6.008, 2.309, 11.477], [7.304, 8.705, 5.871], [3.107, 1.728, 11.073], [1.304, 5.861, 8.751], [9.558, 6.027, 11.655], [8.864, 0.028, 9.541], [5.138, 6.882, 12.254], [2.883, 5.882, 8.261], [2.33, 4.736, 11.042], [7.601, 5.665, 5.953], [6.919, 4.729, 8.707], [8.356, 0.628, 10.975], [7.287, 1.839, 10.621], [7.612, 5.646, 7.575], [5.9, 9.483, 9.715], [9.173, 5.46, 5.506], [7.611, 10.131, 11.987], [2.057, 3.175, 7.494], [10.387, 9.056, 5.914], [0.84, 9.777, 9.842], [5.102, 0.3, 5.899], [5.36, 5.251, 11.956], [5.566, 8.991, 8.249], [1.295, 4.621, 9.821], [1.428, 8.408, 10.44], [9.672, 2.354, 12.959], [7.103, 7.134, 5.416], [4.61, 4.601, 13.262], [1.957, 2.213, 5.08], [8.385, 4.91, 11.484], [1.336, 4.87, 5.597], [5.547, 3.807, 11.075], [7.026, 5.35, 12.287], [2.754, 3.249, 11.589], [8.017, 4.532, 9.906], [2.744, 1.625, 9.519], [6.124, 2.047, 13.071], [4.618, 1.595, 16.56], [10.401, 9.814, 18.74], [10.615, 8.178, 16.732], [1.776, 6.707, 22.35], [6.525, 2.11, 15.946], [8.716, 1.199, 20.345], [8.775, 5.341, 23.825], [10.526, 4.042, 23.454], [5.278, 1.458, 22.352], [5.278, 5.338, 23.822], [10.28, 1.341, 19.16], [5.124, -0.065, 15.241], [9.623, 7.913, 18.536], [6.854, 6.818, 19.343], [7.024, 9.291, 23.452], [7.028, 4.045, 23.452], [8.11, 1.296, 18.118], [7.012, 0.353, 19.527], [7.024, 7.818, 22.06], [8.701, 1.792, 14.139], [1.775, 1.456, 22.354], [1.77, 6.69, 20.125], [1.774, 8.147, 23.875], [8.774, 0.089, 23.829], [4.293, 5.872, 16.374], [3.438, 7.299, 19.078], [10.524, 9.292, 23.452], [3.527, 2.568, 22.068], [10.526, 2.568, 22.066], [8.773, 8.148, 23.872], [5.279, 2.898, 23.879], [2.379, 5.475, 15.484], [10.433, 5.952, 18.195], [7.545, 8.924, 18.981], [5.312, 1.366, 20.254], [5.272, 0.089, 23.824], [10.526, 7.818, 22.062], [3.526, 7.819, 22.062], [4.47, 3.782, 15.807], [8.775, 6.706, 22.347], [3.513, 0.554, 19.384], [5.663, 0.162, 17.898], [5.275, 6.707, 22.348], [3.527, 4.042, 23.454], [0.241, 6.69, 14.09], [1.776, 5.337, 23.823], [2.779, 7.437, 17.175], [8.702, 4.832, 17.839], [8.812, 6.775, 20.129], [3.121, 1.708, 15.035], [0.597, 4.963, 19.874], [1.681, 1.217, 20.005], [8.776, 2.899, 23.879], [1.78, 9.304, 14.986], [10.523, 5.289, 21.867], [2.976, 0.312, 17.429], [8.776, 1.456, 22.354], [5.364, 7.33, 17.83], [1.775, 2.896, 23.882], [3.518, 0.04, 21.868], [8.116, 6.932, 17.543], [3.526, 5.291, 21.868], [10.521, 0.04, 21.869], [1.511, 7.382, 15.564], [5.275, 8.146, 23.876], [7.023, 0.04, 21.868], [8.61, 1.613, 16.261], [6.188, 5.786, 15.683], [1.773, 0.088, 23.826], [7.027, 5.29, 21.865], [7.028, 2.569, 22.065], [3.524, 9.294, 23.453], [5.078, 6.527, 20.245], [0.608, 2.801, 13.513], [3.76, 9.136, 19.494], [2.585, 3.684, 14.241], [6.564, 8.336, 14.203], [1.131, 10.116, 16.885], [4.156, 7.404, 14.816], [8.559, 3.779, 16.195], [6.959, 0.098, 13.868], [2.152, 3.897, 19.896], [3.251, -0.117, 14.105], [4.357, 3.984, 19.868], [3.836, 5.292, 18.24], [8.031, 10.233, 15.702], [4.427, 9.661, 11.003], [6.615, 3.948, 14.69], [4.103, 2.418, 18.322], [9.835, 3.54, 19.012], [6.96, 4.883, 18.814], [2.664, 0.567, 12.068], [6.414, 8.851, 16.553], [0.824, 8.004, 11.899]]}, "run_times": ["melt and quench of 2 cells with the learned potential PET-MAD, 64 runs (166 atoms): 2,127 to 7,478 s each on 4 vCPUs (AMD EPYC, Intel Xeon).", "r²SCAN relaxation, 128 runs (166 atoms): 109 to 1,569 s each on 16 vCPUs (AMD EPYC, Intel Xeon).", "HSE06 single point, 4 runs (166 atoms): 486 to 1,029 s each on 16 vCPUs (AMD EPYC, Intel Xeon)."]}